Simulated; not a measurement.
{"material": "amorphous Ge₁₉Se₇₃S₈", "family": "infrared chalcogenide glasses", "design": {"base": "Se", "second": "Ge", "second_percent": 19, "third": "S", "third_percent": 8, "fourth": null, "fourth_percent": 0}, "nominal_atomic_percent": {"Ge": 19.0, "S": 8.0, "Se": 73.0}, "method": "One cell of this glass, which learned potentials quenched from the melt and DFT then relaxed. One cell's values scatter about the glass's. The melts were cooled under a load, which was chosen to bring six trial glasses near their measured densities. So fast a quench leaves more disorder than a real glass has, and the composition may really crystallise or unmix. VASP then calculated the cells in r²SCAN+rVV10 at one k-point, without spin. A cell counts as relaxed if no force is over 0.15 eV/Å. A learned potential proposes how the ions follow a strain or a field, and directions in which it slides are pinned. That can leave one cell's modulus a fifth too high. The moduli are Voigt's averages, an upper bound. Neighbours are counted within 0.4 Å of the sum of their covalent radii but not across four-membered rings, and their means are over the atoms. The mean bond length averages each kind of bond's median. The formation energy is from the elements' crystals and molecules, whose runs had their own cutoff and k-meshes, with no correction. The electrons' responses are plain r²SCAN's. The spectrum is of independent electrons on a finer mesh, with the empty bands raised by HSE06's shift. Tauc's line is fitted where α is 100,000 to 400,000 per cm. The index is at 1550 nm, from that spectrum alone. The index leaves out the defects' absorption, below the Tauc gap or under 0.25 eV in r²SCAN. A nearly gapless cell's index can be a fifth from the others'.", "check_against_measurements": {"summary": "Against measurements on chalcogenide films and glasses, this method's mean error, and its root-mean-square error in a change, were: density 3% low and 4% (32 cases, and 1 with no value); Young's modulus 14% low and 20% (32 cases); index 7% high and 11% (18 cases); dielectric constant κ 4% high and 24% (8 cases, and 2 with no value); Tauc gap 22% low and 29% (27 cases). Over amorphous materials of all sorts, they were 1% high and 2% for 50 bond lengths, and 1% high and 13% for 53 coordination numbers. Between like materials the Tauc gap did no better than predicting no change. There were too few cases to judge dielectric constant κ. No formation energy or thermal conductivity was compared.", "properties": {"density": {"bar": "met", "least_change_taken_as_resolved": "10%"}, "Young's modulus": {"bar": "missed, with an error in a change of 20%, against a bar of 13% and 44% for predicting no change", "least_change_taken_as_resolved": "22%"}, "refractive index": {"bar": "missed, with an error in a change of 11%, against a bar of 3.5% and 22% for predicting no change", "least_change_taken_as_resolved": "13%"}, "mean bond length": {"bar": "missed, with an error in a change of 2.7% among films, against a bar of 2% and 22% for predicting no change", "least_change_taken_as_resolved": "4%"}, "mean coordination number": {"bar": "missed, with an error in a change of 13% (15% among films), against a bar of 10% and 69% for predicting no change", "least_change_taken_as_resolved": "17%"}}, "failed": {"Tauc gap, between like materials": "an error in a change of 29%, against a bar of 9% and 24% for predicting no change"}}, "atoms_in_the_cell": {"Ge": 19, "S": 8, "Se": 73}, "density_g_per_cm3": 4.094, "youngs_modulus_gpa": 15.325, "mean_coordination": 2.36, "mean_bond_length_angstrom": 2.356, "formation_energy_ev_per_atom": -0.085, "static_dielectric_constant": 10.78, "refractive_index": 2.521, "tauc_gap_ev": 1.579, "bulk_modulus_gpa": 12.293, "shear_modulus_gpa": 5.93, "electronic_dielectric_constant": 7.91, "hse06_gap_between_levels_at_gamma_ev": 0.528, "failures": [], "structure_from_the_learned_potential": {"cubic_cell_side_angstrom": 14.515, "positions_angstrom": {"Ge": [[10.858, 9.04, 10.125], [6.54, 4.575, 1.561], [12.616, 3.089, 2.362], [2.273, 14.182, 4.878], [5.133, 1.719, 13.785], [6.829, 12.99, 4.692], [5.852, 9.871, 12.694], [13.187, 9.064, 12.806], [10.934, 7.434, 3.344], [9.114, 6.519, 8.125], [13.698, 8.753, 3.841], [0.736, 1.057, 1.574], [10.846, 11.716, 12.515], [5.611, 10.803, 9.873], [13.793, 12.457, 14.144], [7.011, 2.25, 10.74], [9.963, 14.036, 3.951], [10.964, 14.163, 0.436], [8.157, 5.57, 4.882]], "S": [[12.747, 12.897, 12.207], [13.317, 0.965, 2.624], [6.548, 4.424, 10.384], [5.628, 11.908, 11.807], [7.636, 14.074, 6.502], [9.889, 0.723, 2.069], [7.069, 11.801, 8.515], [12.308, 12.548, 1.273]], "Se": [[5.379, 6.59, 2.01], [13.083, 4.224, 7.638], [1.187, 6.445, 13.409], [5.456, 11.188, 5.393], [4.814, 2.964, 1.263], [9.298, 13.067, 13.657], [0.374, 10.362, 13.883], [1.546, 5.401, 11.261], [12.987, 4.39, 11.331], [11.404, 3.548, 4.266], [13.43, 6.828, 13.633], [12.929, 2.906, 9.658], [10.864, 6.24, 1.296], [0.565, 1.429, 7.554], [6.096, 5.669, 6.038], [1.227, 13.774, 0.051], [6.766, 7.017, 7.842], [2.238, 9.356, 9.812], [11.683, 9.644, 2.957], [1.417, 8.202, 7.943], [6.314, 8.679, 10.69], [2.441, 7.464, 3.908], [4.734, 13.979, 14.445], [9.8, 11.16, 10.485], [2.336, 12.094, 3.725], [8.771, 7.779, 4.259], [7.982, 3.811, 3.324], [3.977, 3.333, 8.114], [11.66, 14.134, 8.625], [13.308, 2.525, 6.077], [5.7, 0.635, 9.569], [3.511, 11.043, 8.785], [0.507, 13.909, 6.472], [7.089, 10.357, 6.864], [0.087, 4.429, 2.116], [4.062, 10.616, 0.839], [6.095, 9.941, 1.784], [10.27, 8.626, 7.864], [8.854, 1.048, 5.426], [3.875, 8.992, 13.645], [9.727, 14.421, 9.838], [7.513, 10.074, 14.403], [7.985, 4.81, 14.189], [12.119, 1.306, 13.667], [5.714, 0.054, 3.334], [6.658, 13.983, 1.24], [1.04, 8.654, 2.352], [1.915, 10.593, 5.495], [3.544, 2.299, 12.076], [11.091, 9.68, 13.719], [3.792, 0.288, 10.952], [2.387, 1.39, 3.263], [9.712, 4.881, 6.538], [0.892, 3.091, 0.354], [4.226, 0.091, 6.238], [11.276, 12.564, 6.857], [9.007, 2.188, 9.437], [4.667, 2.397, 6.069], [14.125, 10.367, 5.577], [11.393, 3.217, 0.273], [12.086, 13.533, 4.896], [8.745, 6.89, 0.455], [8.738, 12.03, 3.672], [7.401, 1.813, 13.043], [3.263, 5.644, 2.755], [2.048, 4.541, 7.663], [13.214, 9.251, 10.427], [5.437, 5.294, 12.089], [10.128, 5.563, 10.053], [9.95, 7.356, 11.556], [3.665, 6.444, 11.028], [3.001, 6.689, 7.154], [12.85, 6.587, 4.481]]}}, "structure_relaxed_by_dft": {"cubic_cell_side_angstrom": 14.426, "positions_angstrom": {"Ge": [[10.976, 8.82, 10.051], [6.386, 4.497, 1.599], [12.46, 3.122, 2.206], [2.22, 14.022, 4.847], [4.961, 1.628, 13.77], [6.79, 12.945, 4.689], [6.049, 10.007, 12.774], [13.136, 8.965, 12.819], [10.876, 7.363, 3.285], [9.058, 6.338, 8.141], [13.661, 8.687, 3.718], [0.716, 1.075, 1.569], [10.864, 11.635, 12.246], [5.728, 10.841, 9.9], [13.713, 12.381, 14.045], [6.72, 2.172, 10.693], [9.923, 13.941, 3.857], [10.835, 14.086, 0.293], [8.064, 5.471, 4.882]], "S": [[12.791, 12.811, 12.046], [13.12, 0.984, 2.459], [6.294, 4.364, 10.34], [5.785, 12.005, 11.803], [7.625, 14.066, 6.462], [9.736, 0.702, 1.932], [7.118, 11.895, 8.513], [12.12, 12.454, 1.177]], "Se": [[5.16, 6.464, 2.072], [12.936, 4.103, 7.356], [1.271, 6.576, 13.258], [5.469, 11.115, 5.456], [4.695, 2.848, 1.37], [9.252, 13.053, 13.225], [0.398, 10.288, 13.887], [1.514, 5.437, 11.137], [13.126, 4.931, 10.86], [11.285, 3.528, 4.163], [13.42, 6.751, 13.702], [13.377, 3.16, 9.527], [10.726, 6.289, 1.148], [0.368, 1.17, 7.455], [6.002, 5.638, 6.042], [1.246, 13.653, 0.123], [6.808, 7.103, 7.694], [2.26, 9.474, 9.756], [11.613, 9.588, 2.909], [1.521, 8.273, 7.848], [6.386, 8.725, 10.748], [2.338, 7.303, 3.97], [4.645, 13.788, 0.025], [10.02, 11.014, 10.141], [2.427, 11.982, 3.623], [8.769, 7.687, 4.326], [7.916, 3.752, 3.286], [3.768, 3.209, 8.21], [11.516, 14.391, 8.415], [13.245, 2.387, 5.806], [5.372, 0.554, 9.576], [3.649, 11.071, 8.756], [0.478, 13.545, 6.422], [7.192, 10.41, 6.903], [0.014, 4.468, 2.032], [4.278, 10.117, 1.363], [6.438, 9.407, 1.874], [10.444, 8.278, 7.805], [8.864, 1.074, 5.332], [4.113, 8.991, 13.719], [9.726, 0.145, 9.83], [7.573, 10.526, 0.141], [7.771, 4.784, 14.096], [12.014, 1.311, 13.451], [5.699, 0.144, 3.36], [6.613, 13.952, 1.267], [1.145, 8.558, 2.296], [2.031, 10.482, 5.417], [3.352, 2.267, 12.104], [10.978, 9.636, 13.546], [3.504, 0.205, 11.014], [2.213, 1.451, 3.396], [9.531, 4.64, 6.576], [0.925, 3.1, 0.331], [4.103, 0.063, 6.277], [11.196, 12.607, 6.806], [8.542, 2.155, 9.156], [4.568, 2.37, 6.166], [14.133, 10.25, 5.481], [11.246, 3.238, 0.11], [12.057, 13.45, 4.806], [8.554, 6.868, 0.44], [8.679, 11.952, 3.634], [7.231, 1.741, 12.977], [3.079, 5.428, 2.821], [1.902, 4.55, 7.818], [13.325, 9.052, 10.444], [5.243, 5.296, 12.041], [9.814, 5.38, 10.178], [9.923, 7.299, 11.558], [3.635, 6.579, 10.931], [3.011, 6.604, 7.228], [12.842, 6.503, 4.342]]}}, "run_times": ["melt and quench on a learned NEP in LAMMPS, and an anneal on PET-MAD-S 1.6, 6 runs (100 atoms): 1,259 to 1,589 s each on 4 vCPUs (AMD EPYC).", "r²SCAN+rVV10 relaxation in VASP, 6 runs (100 atoms): 489 to 1,781 s each on 16 vCPUs (AMD EPYC, Intel Xeon).", "r²SCAN response to a field in VASP, 4 runs (100 atoms): 2,040 to 5,217 s each on 16 vCPUs (AMD EPYC).", "r²SCAN+rVV10 force constants in VASP, 4 runs (100 atoms): 863 to 1,242 s each on 16 vCPUs (AMD EPYC, Intel Xeon).", "r²SCAN+rVV10 elastic constants in VASP, 6 runs (100 atoms): 1,107 to 1,756 s each on 16 vCPUs (AMD EPYC, Intel Xeon).", "HSE06 levels in VASP, 4 runs (100 atoms): 156 to 279 s each on 16 vCPUs (AMD EPYC).", "r²SCAN optical spectrum in VASP, 4 runs (100 atoms): 756 to 1,008 s each on 16 vCPUs (AMD EPYC)."]}